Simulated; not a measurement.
{"material": "Ag/W", "family": "boundaries between two metals", "design": {"metal": "Ag", "partner": "W"}, "subject": "The boundary between the closest-packed planes of two metals", "method": "The DFT code: r²SCAN with PAW at 420 eV and Gaussian smearing of 0.2 eV, extrapolated to none, with Fe, Co and Ni ferromagnetic. A periodic stack has five closest-packed layers of each metal, in the smallest cell of any rotation that matches within 3%, or else 5%. The learned potential PET-OMat picks the best of 16 translations and sets the stack's period, and DFT then relaxes the atoms. Co is fcc. The clean faces are slabs of eight layers.", "check_against_measurements": {"summary": "Seven pairs were compared with values from hot multilayers and particles: Ag/Ni (0.76 J/m² for epitaxial layers, Josell 1993, or 0.44, Lewis 2000, while ours is turned by 30°), Ag/Co and Ag/Fe (An 2002 and 2003), Al/Pb (Shi 2002), Cu/Co (Watanabe 2008), Cu/Fe (0.52 to 3.3, Monzen 2002 and others) and Cu/Mo (only the geometric mean of an estimate of 0.5 to 2.0, Yeom 2024). The change between two pairs was 0.19 J/m² off, against 0.51 for predicting no change, but for the two pairs that were measured lowest, ours were 4.0 and 2.1 times the values for the same planes. No pair with Au or an hcp metal was checked, and nor was the work of separation.", "properties": {"energy of the boundary between the two metals": {"bar": "missed, with an error of 0.58 in the logarithm of the ratio between two pairs, against a bar of 0.45 and 1.07 for predicting no change, though it met an easier bar of 0.30 J/m² in their difference", "least_change_taken_as_resolved": "0.3 J/m²"}}}, "limits": "The boundary is abrupt, clean and at 0 K, and whether the two metals would mix or react there isn't tested. Its rotation is the one that gives a small cell, which needn't be the lowest in energy, and a real film may choose another. The result is the mean of the stack's two boundaries.", "values": [{"property": "energy of the boundary between the two metals", "value": 2.114, "unit": "J/m²"}, {"property": "work of separation", "value": 2.344, "unit": "J/m²"}], "report": "Ag is fcc, with neighbours 2.903 Å apart in its (111) plane, whose clean face costs 0.91 J/m².\nW is bcc, with neighbours 2.744 Å apart in its (110) plane, whose clean face costs 3.55 J/m².\nThe joint's cell sets 15 Ag against 16 W in each of five layers. To fit, their closest-packed rows are turned 24° apart, and they share a mismatch of 2.9%. The learned potential PET-OMat found and first relaxed its structure, and r²SCAN in the DFT code relaxed its atoms further if its forces asked for that. The stack's period is the potential's, and DFT's stress corrects the energy for it.\nAt 0 K the boundary costs 2.11 J/m² over the equally strained crystals. Parting it into the two unstrained, clean faces takes 2.34 J/m².", "cells": [{"cell": "periodic stack of the two metals", "k_mesh": [5, 3, 2], "energy_eV": -1402049.2934310664, "stress_GPa": [[0.1476, -0.0672, 0.0031], [-0.0672, 1.3731, 0.0089], [0.0031, 0.0089, -0.5539]], "total_site_moment_bohr_magnetons": 0.0, "start_made_by": "relaxation in the learned potential PET-OMat", "start_angstrom": {"symbols": ["Ag", "Ag", "Ag", "Ag", "Ag", "Ag", "Ag", "Ag", "Ag", "Ag", "Ag", "Ag", "Ag", "Ag", "Ag", "Ag", "Ag", "Ag", "Ag", "Ag", "Ag", "Ag", "Ag", "Ag", "Ag", "Ag", "Ag", "Ag", "Ag", "Ag", "Ag", "Ag", "Ag", "Ag", "Ag", "Ag", "Ag", "Ag", "Ag", "Ag", "Ag", "Ag", "Ag", "Ag", "Ag", "Ag", "Ag", "Ag", "Ag", "Ag", "Ag", "Ag", "Ag", "Ag", "Ag", "Ag", "Ag", "Ag", "Ag", "Ag", "Ag", "Ag", "Ag", "Ag", "Ag", "Ag", "Ag", "Ag", "Ag", "Ag", "Ag", "Ag", "Ag", "Ag", "Ag", "W", "W", "W", "W", "W", "W", "W", "W", "W", "W", "W", "W", "W", "W", "W", "W", "W", "W", "W", "W", "W", "W", "W", "W", "W", "W", "W", "W", "W", "W", "W", "W", "W", "W", "W", "W", "W", "W", "W", "W", "W", "W", "W", "W", "W", "W", "W", "W", "W", "W", "W", "W", "W", "W", "W", "W", "W", "W", "W", "W", "W", "W", "W", "W", "W", "W", "W", "W", "W", "W", "W", "W", "W", "W", "W", "W", "W", "W", "W", "W"], "cell": [[8.835158, 0.0, 0.0], [4.417579, 12.621766, 0.0], [-0.363292, -0.458326, 23.398085]], "positions": [[11.851214, 10.046164, -0.039061], [10.282875, 9.227392, 2.431426], [8.832612, 8.329605, 4.781527], [11.746898, 10.064406, 7.141665], [10.334462, 9.076956, 9.487058], [10.289584, 7.64214, 0.146371], [8.81546, 6.632118, 2.419305], [7.331756, 5.812987, 4.767432], [10.291996, 7.468331, 7.16108], [8.675236, 6.693214, 9.494489], [8.876977, 4.910814, 0.062223], [7.328971, 4.129993, 2.413822], [5.873745, 3.279259, 4.785054], [8.779001, 4.970651, 7.151116], [7.328183, 4.023009, 9.558741], [7.271248, 2.392121, 0.146729], [5.865213, 1.556494, 2.461493], [4.374844, 0.762986, 4.771722], [7.341145, 2.428669, 7.173107], [5.757241, 1.714434, 9.595504], [5.877001, -0.261377, 0.001868], [4.378372, -0.918425, 2.40152], [2.925732, -1.785331, 4.774708], [5.835341, -0.034442, 7.112577], [4.53627, -0.958207, 9.547494], [8.661, 10.054598, 0.001242], [7.371795, 9.127877, 2.440242], [5.852722, 8.33492, 4.767922], [8.830697, 10.011788, 7.151375], [7.337838, 9.353087, 9.555643], [7.445409, 7.374005, -0.042398], [5.863701, 6.664635, 2.378461], [4.405077, 5.815308, 4.767099], [7.343277, 7.536719, 7.090334], [5.94439, 6.699649, 9.407705], [5.879727, 5.063201, -0.006808], [4.42724, 4.123014, 2.401899], [2.933953, 3.29497, 4.766863], [5.877452, 4.962929, 7.137874], [4.33358, 4.18554, 9.490224], [4.539006, 2.401558, 0.054016], [2.917047, 1.626378, 2.39245], [1.463813, 0.759111, 4.758377], [4.390484, 2.46136, 7.13305], [2.911207, 1.457556, 9.400313], [2.885573, 0.027348, 0.061158], [1.46548, -0.970538, 2.407737], [-0.021059, -1.763953, 4.776475], [2.923141, -0.134303, 7.120065], [1.355536, -0.957866, 9.58989], [5.867395, 9.751843, 0.14147], [4.344318, 9.134146, 2.426745], [2.908294, 8.333328, 4.794146], [5.853288, 10.022533, 7.148247], [4.329961, 9.199227, 9.495305], [4.241236, 7.364958, -0.000715], [2.902234, 6.610322, 2.431154], [1.436863, 5.797882, 4.787288], [4.37337, 7.509565, 7.14214], [2.998117, 6.686918, 9.651268], [2.885543, 4.772856, 0.073436], [1.436535, 4.084573, 2.437843], [-0.035295, 3.278309, 4.785435], [2.934148, 5.008386, 7.115394], [1.487419, 4.312442, 9.479277], [1.371861, 2.401522, -0.096667], [2.5e-05, 1.581588, 2.411821], [-1.481132, 0.757511, 4.786045], [1.465668, 2.482699, 7.119116], [0.125051, 1.720375, 9.552574], [0.048178, -0.117035, 0.0566], [-1.478287, -0.930614, 2.406292], [-2.970562, -1.744628, 4.778672], [0.026716, -0.041282, 7.126691], [-1.499594, -0.665608, 9.411879], [18.532085, 9.859963, 12.02596], [16.353344, 9.830778, 14.216995], [18.564508, 9.830932, 16.474706], [16.363679, 9.830633, 18.722716], [18.580329, 9.826493, 20.962572], [16.358555, 8.196875, 12.027509], [14.143692, 8.253644, 14.221344], [16.35592, 8.252964, 16.476421], [14.14674, 8.253382, 18.734087], [16.354081, 8.27691, 20.93818], [14.102354, 6.675822, 12.041059], [11.934097, 6.675588, 14.223718], [14.147151, 6.674506, 16.475843], [11.946177, 6.67551, 18.724237], [14.163191, 6.683933, 20.962632], [20.756896, 14.558224, 11.988507], [18.573488, 14.563916, 14.221385], [20.774189, 14.564092, 16.474092], [18.561705, 14.563774, 18.716739], [20.815639, 14.565211, 20.905755], [18.565664, 12.966727, 12.011653], [16.356653, 12.986389, 14.216739], [18.565294, 12.98579, 16.473644], [16.353602, 12.986028, 18.731046], [18.559552, 13.042189, 20.922143], [16.339956, 11.416432, 11.988355], [14.155588, 11.409253, 14.221912], [16.356896, 11.407551, 16.475096], [14.144936, 11.409499, 18.722259], [16.385497, 11.380808, 20.922048], [14.175905, 9.836121, 12.007573], [11.940628, 9.829801, 14.22791], [14.147668, 9.831011, 16.474882], [11.930307, 9.830291, 18.728571], [14.129789, 9.861924, 20.893965], [11.930365, 8.292745, 12.003966], [9.731996, 8.253555, 14.218955], [11.938288, 8.252131, 16.476542], [9.72947, 8.253055, 18.733395], [11.936818, 8.232556, 20.939935], [9.770151, 6.67635, 12.013465], [7.523803, 6.675689, 14.234059], [9.729632, 6.675082, 16.475865], [7.512828, 6.675541, 18.728968], [9.712794, 6.648152, 20.893556], [20.776798, 17.779919, 12.029595], [18.561173, 17.71928, 14.221378], [20.773256, 17.719169, 16.475627], [18.567567, 17.719108, 18.734284], [20.745112, 17.723916, 20.94634], [18.592423, 16.140266, 12.004855], [16.358343, 16.142837, 14.22649], [18.565555, 16.140987, 16.47437], [16.353828, 16.141847, 18.732652], [18.560562, 16.084972, 20.921217], [16.370933, 14.592047, 12.056256], [14.139836, 14.564017, 14.225557], [16.356539, 14.563425, 16.473742], [14.152146, 14.563826, 18.725773], [16.313418, 14.565119, 20.939761], [14.147006, 13.00887, 12.010401], [11.939198, 12.986169, 14.216106], [14.147832, 12.986218, 16.473484], [11.942211, 12.985956, 18.728607], [14.15434, 12.951734, 20.946441], [11.953283, 11.378079, 12.054996], [9.722241, 11.408862, 14.226768], [11.938239, 11.407664, 16.475017], [9.732629, 11.408611, 18.733073], [11.908982, 11.407023, 20.944328], [16.347273, 17.683595, 12.003498], [14.150034, 17.719159, 14.217516], [16.356631, 17.719866, 16.475641], [14.145239, 17.718677, 18.723268], [16.384832, 17.748318, 20.926983], [14.116888, 16.115314, 12.020389], [11.936302, 16.141989, 14.215705], [14.147306, 16.140548, 16.474162], [11.942227, 16.141986, 18.728449], [14.154571, 16.179125, 20.946061]]}, "relaxed_by_dft_angstrom": {"symbols": ["Ag", "Ag", "Ag", "Ag", "Ag", "Ag", "Ag", "Ag", "Ag", "Ag", "Ag", "Ag", "Ag", "Ag", "Ag", "Ag", "Ag", "Ag", "Ag", "Ag", "Ag", "Ag", "Ag", "Ag", "Ag", "Ag", "Ag", "Ag", "Ag", "Ag", "Ag", "Ag", "Ag", "Ag", "Ag", "Ag", "Ag", "Ag", "Ag", "Ag", "Ag", "Ag", "Ag", "Ag", "Ag", "Ag", "Ag", "Ag", "Ag", "Ag", "Ag", "Ag", "Ag", "Ag", "Ag", "Ag", "Ag", "Ag", "Ag", "Ag", "Ag", "Ag", "Ag", "Ag", "Ag", "Ag", "Ag", "Ag", "Ag", "Ag", "Ag", "Ag", "Ag", "Ag", "Ag", "W", "W", "W", "W", "W", "W", "W", "W", "W", "W", "W", "W", "W", "W", "W", "W", "W", "W", "W", "W", "W", "W", "W", "W", "W", "W", "W", "W", "W", "W", "W", "W", "W", "W", "W", "W", "W", "W", "W", "W", "W", "W", "W", "W", "W", "W", "W", "W", "W", "W", "W", "W", "W", "W", "W", "W", "W", "W", "W", "W", "W", "W", "W", "W", "W", "W", "W", "W", "W", "W", "W", "W", "W", "W", "W", "W", "W", "W", "W", "W"], "cell": [[8.835158, 0.0, 0.0], [4.417579, 12.621766, 0.0], [-0.363292, -0.458326, 23.398085]], "positions": [[11.848665, 10.048483, 0.00619], [10.282569, 9.224403, 2.444902], [8.834675, 8.328461, 4.781968], [11.748895, 10.071881, 7.127552], [10.323841, 9.084017, 9.44933], [10.29413, 7.631945, 0.17404], [8.817872, 6.626443, 2.43113], [7.331605, 5.816317, 4.766621], [10.291373, 7.46968, 7.145109], [8.681612, 6.68746, 9.464712], [8.87264, 4.912057, 0.100512], [7.330323, 4.124682, 2.431401], [5.875353, 3.276738, 4.784645], [8.774782, 4.976855, 7.132635], [7.329812, 4.031332, 9.521316], [7.281856, 2.396994, 0.1718], [5.864557, 1.546628, 2.465208], [4.373727, 0.764535, 4.769969], [7.340152, 2.431715, 7.161235], [5.761131, 1.7097, 9.551244], [5.865113, -0.255107, 0.0377], [4.374353, -0.926123, 2.41589], [2.928176, -1.788134, 4.774286], [5.83476, -0.027251, 7.102104], [4.533849, -0.952876, 9.50879], [8.668367, 10.044434, 0.043914], [7.372304, 9.118787, 2.451397], [5.851105, 8.335582, 4.767392], [8.833847, 10.018632, 7.136377], [7.345556, 9.34395, 9.517945], [7.441582, 7.378522, 0.001785], [5.865623, 6.659221, 2.390427], [4.40608, 5.815438, 4.766793], [7.344055, 7.545557, 7.086284], [5.930164, 6.697926, 9.382789], [5.876422, 5.056919, 0.028112], [4.432761, 4.114939, 2.419309], [2.935428, 3.296411, 4.76753], [5.877373, 4.969151, 7.12038], [4.3394, 4.184747, 9.45135], [4.5313, 2.404139, 0.083731], [2.917762, 1.623802, 2.405864], [1.4667, 0.759099, 4.758559], [4.389366, 2.467598, 7.12003], [2.910923, 1.465345, 9.374144], [2.888196, 0.013053, 0.100034], [1.461836, -0.979166, 2.422578], [-0.021144, -1.764603, 4.77551], [2.924981, -0.131424, 7.106216], [1.360567, -0.959535, 9.542925], [5.86699, 9.763657, 0.170513], [4.341364, 9.126373, 2.439597], [2.906329, 8.333274, 4.79292], [5.853626, 10.026578, 7.135988], [4.33591, 9.194456, 9.458603], [4.250211, 7.373712, 0.039976], [2.903809, 6.601813, 2.443968], [1.435752, 5.79612, 4.784457], [4.371912, 7.513505, 7.126416], [2.983328, 6.682478, 9.601857], [2.891845, 4.787708, 0.113677], [1.436814, 4.077555, 2.447155], [-0.035482, 3.276771, 4.784777], [2.933686, 5.014006, 7.106043], [1.479758, 4.297932, 9.440338], [1.384716, 2.405534, -0.049161], [0.001451, 1.576561, 2.426166], [-1.478746, 0.756338, 4.784728], [1.465099, 2.489996, 7.106806], [0.120101, 1.714555, 9.514045], [0.036383, -0.10729, 0.092977], [-1.478958, -0.935934, 2.416926], [-2.97219, -1.741026, 4.777668], [0.030626, -0.0351, 7.112544], [-1.494635, -0.67206, 9.383458], [18.533051, 9.854656, 12.010158], [16.354056, 9.831791, 14.219244], [18.564153, 9.832508, 16.478669], [16.362533, 9.83219, 18.725507], [18.580623, 9.823136, 20.977631], [16.357229, 8.192718, 12.003329], [14.143504, 8.252874, 14.223641], [16.355378, 8.25423, 16.477599], [14.146125, 8.256224, 18.734857], [16.351964, 8.278073, 20.962081], [14.100015, 6.675692, 12.030148], [11.935046, 6.676177, 14.227938], [14.147228, 6.67532, 16.47961], [11.944378, 6.675801, 18.726482], [14.163277, 6.689665, 20.972268], [20.757802, 14.551482, 11.977985], [18.571881, 14.565054, 14.220703], [20.773025, 14.565251, 16.470683], [18.561782, 14.564558, 18.716542], [20.819179, 14.564147, 20.919039], [18.56894, 12.964417, 11.988902], [16.356056, 12.988334, 14.215941], [18.564826, 12.9863, 16.472882], [16.353035, 12.987297, 18.730061], [18.562541, 13.047302, 20.946492], [16.340672, 11.418326, 11.972754], [14.154203, 11.408688, 14.219647], [16.356025, 11.407994, 16.471741], [14.145165, 11.408689, 18.720537], [16.385897, 11.384883, 20.939826], [14.180303, 9.826242, 11.994815], [11.93967, 9.831858, 14.229929], [14.147107, 9.832469, 16.47564], [11.930715, 9.83181, 18.730781], [14.131373, 9.867096, 20.915538], [11.929613, 8.295637, 11.980913], [9.731836, 8.253197, 14.220565], [11.937553, 8.252744, 16.477776], [9.729004, 8.252196, 18.734968], [11.933026, 8.23136, 20.965865], [9.777013, 6.675598, 12.002744], [7.522993, 6.675938, 14.233791], [9.728353, 6.676405, 16.475811], [7.513269, 6.675459, 18.730095], [9.712592, 6.642023, 20.914593], [20.777179, 17.783356, 12.005897], [18.561779, 17.721143, 14.224178], [20.772885, 17.720345, 16.478124], [18.566169, 17.720697, 18.735458], [20.740489, 17.713852, 20.964806], [18.597432, 16.148371, 11.986001], [16.357485, 16.141235, 14.226563], [18.564956, 16.142048, 16.472288], [16.353224, 16.142217, 18.729995], [18.561143, 16.080069, 20.944998], [16.372219, 14.597679, 12.036716], [14.140577, 14.564691, 14.223924], [16.356682, 14.564155, 16.474705], [14.150235, 14.564312, 18.722498], [16.308935, 14.565282, 20.948514], [14.151316, 13.008765, 11.985002], [11.938864, 12.984276, 14.215481], [14.147446, 12.987868, 16.47268], [11.941541, 12.987671, 18.726565], [14.156269, 12.946711, 20.969729], [11.952832, 11.372673, 12.034186], [9.722462, 11.408221, 14.224733], [11.937897, 11.408085, 16.474742], [9.731039, 11.408688, 18.731328], [11.905939, 11.415777, 20.956391], [16.346704, 17.679385, 11.986228], [14.149496, 17.720143, 14.220524], [16.35577, 17.721755, 16.477148], [14.144979, 17.720956, 18.723743], [16.38561, 17.743307, 20.947454], [14.117311, 16.119812, 12.001714], [11.936692, 16.141576, 14.214842], [14.146867, 16.140577, 16.47318], [11.940763, 16.141101, 18.726234], [14.156193, 16.183505, 20.963992]]}}], "run_times": ["r²SCAN equation of state in the DFT code, 2 runs (1 atoms): 12 to 14 s each on 16 vCPUs (Intel Xeon).", "search for the joint's structure with the learned potential PET-OMat (155 atoms): 117 s on 16 vCPUs (AMD EPYC).", "r²SCAN relaxation (155 atoms): 694 s on 60 vCPUs (AMD EPYC).", "r²SCAN energy of the strained crystal, 4 runs (1 atoms): 15 to 38 s each on 16 vCPUs (AMD EPYC, Intel Xeon).", "r²SCAN relaxation, 2 runs (8 atoms): 14 to 47 s each on 16 vCPUs (Intel Xeon)."]}